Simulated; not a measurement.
{"formula": "Y2InAl2", "space_group": "Cmmm", "property": "Bader charges", "method": {"name": "r²SCAN, with Bader's analysis of the density", "program": "our DFT code", "known_error": "In our tests on over 100 crystals, our DFT code's and VASP's mean charges of an element differed by 0.01 e in the median, and by about 0.3 e at most, in perchlorates, where our DFT code's match a calculation with all the electrons."}, "notes": ["A Bader charge is not an oxidation state: in a salt it's usually smaller, and in an alloy it also counts how the atoms share the space.", "Our own script averages the atoms' charges, and gives any maximum of the density on a bond between two like atoms of a non-metal or metalloid to those atoms.", "Electrons between the atoms, as in an electride, count as an atom's unless the density has a maximum there."], "values": {"mean_charges_e": {"Y": 1.4, "In": -1.22, "Al": -0.78}, "mean_basin_volumes_Å3": {"Y": 17.7, "In": 33.4, "Al": 23.4}}, "structure": {"cell": {"a": 4.522, "b": 14.492, "c": 3.522}, "sites": [["Y", "4i", 0, 0.1216, 0], ["In", "2c", 0.5, 0, 0.5], ["Al", "4j", 0, 0.2974, 0.5]], "relaxed_in": "r²SCAN", "starting_structure": "a calculated one from the Alexandria database"}, "ground_state": {"method": "r²SCAN", "program": "our DFT code", "energy_above_hull_meV_per_atom": 28, "magnetic_order": "none"}, "run_times": {"this_property": ["Our DFT code, r²SCAN single point with Bader charges (5 atoms, 768 k-points): 20 s on 4 vCPUs (AMD EPYC)."]}}